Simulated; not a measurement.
{"formula": "La2PtGa", "space_group": "P2_1/m", "property": "plasma frequency and Fermi velocity", "method": {"name": "r²SCAN", "program": "The DFT code and BoltzTraP2 26.3.1", "known_error": "In our tests on 28 metals, its plasma frequencies missed the measured ones by 13% in the median and were mostly too high, most of all in the magnets Fe and FeSn, at 1.7 and 2.6 times the measured."}, "notes": ["BoltzTraP2 interpolated the bands from 5488 irreducible k-points. The sums over the Fermi surface are at 300 K, without spin–orbit coupling. The plasma frequency is Drude's, unscreened. All electrons are taken to have one mean free path λ, which isn't calculated. Correlations that make electrons heavier are left out."], "structure": {"cell": {"a": 6.139, "b": 4.42, "c": 8.486, "beta": 111.26}, "sites": [["La", "2e", 0.1827, 0.25, 0.4117], ["La", "2e", 0.7185, 0.25, 0.9447], ["Pt", "2e", 0.1382, 0.25, 0.7914], ["Ga", "2e", 0.6315, 0.25, 0.2925]], "relaxed_in": "r²SCAN", "starting_structure": "a calculated one from the Alexandria database"}, "values": {"plasma_frequency_eV": 3.03, "rms_fermi_velocity_1e5_m_per_s": 3.52, "resistivity_times_mean_free_path_1e-16_ohm_m2": 20.4, "lowest_plasma_frequency_eV": 2.55, "highest_plasma_frequency_eV": 3.58, "resistivity_times_mean_free_path_along_best_axis_1e-16_ohm_m2": 14.7, "resistivity_times_mean_free_path_along_worst_axis_1e-16_ohm_m2": 28.3}, "ground_state": {"method": "r²SCAN", "program": "dft", "energy_above_hull_meV_per_atom": 54, "magnetic_order": "none"}, "notes_on_the_results": {"notes": ["The plasma frequency is 3.58 eV along b, 2.89 at 14° from [101] and 2.55 at 5° from [10−1], with a root mean square of 3.03. On their own k-mesh, these sums have 0.76 states per eV and atom at the Fermi level.", "The resistivity times λ is 14.7 × 10⁻¹⁶ Ω m² along b, 23.0 at 11° from [101] and 28.3 at 9° from [10−1], with a harmonic mean of 20.4."]}, "run_times": {"this_property": ["r²SCAN single point with band energies, 12 runs (8 atoms, 240 k-points): from 16 s (bands at 98 k-points) to 51 s (bands at 1,830 k-points) on 16 vCPUs (AMD EPYC), summing to 6.0 min.", "BoltzTraP2, band interpolation and Boltzmann transport, 4 runs (8 atoms, 6 bands): from 3 s (98 irreducible k-points) to 15 s (1,998 irreducible k-points) on 4 vCPUs (Intel Xeon), summing to 25 s.", "BoltzTraP2, band interpolation and Boltzmann transport (8 atoms, 6 bands, 5,488 irreducible k-points): 68 s on 32 vCPUs (AMD EPYC).", "Together these used 2.2 vCPU-hours."]}}